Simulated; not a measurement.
{"formula": "Na2CaPbBr6", "space_group": "R3", "property": "spin–orbit splittings at the band edges", "method": {"name": "r²SCAN with spin–orbit coupling", "program": "dft", "known_error": "In our tests on 11 semiconductors with no atom heavier than tellurium, r²SCAN's split-off energies were typically 5% under the measured ones (in Carrier and Wei, arXiv:cond-mat/0403409), while its gaps are usually too narrow, and its spin splittings have had only one test against measurement (Sakano et al., arXiv:1205.3005)."}, "notes": ["The bands, and so the gap, were made self-consistent with spin–orbit coupling, with no atom moved.", "Coordinates of k are in the reciprocal axes of the conventional cell.", "The remaining notes are on the crystal's structure and ground state.", "Without spin–orbit coupling, the gap in r²SCAN+rVV10 of a halide of Tl or Pb is typically about 10% too narrow.", "With spin–orbit coupling a gap in r²SCAN+rVV10 is usually too narrow, so it needn't be nearer the real one than the gap without."], "values": {"r²SCAN_gap_without_the_coupling_eV": 4.34, "r²SCAN_gap_with_the_coupling_eV": 3.49, "valence_top_at": "near k = (0.29, −0.17, 0.08)", "conduction_bottom_at": "near k = (0.5, −0.13, 0.38)", "valence_spin_splitting_meV": 68, "conduction_spin_splitting_meV": 46, "conduction_spin_splitting_coefficient_α_eV_Å": 0.2}, "structure": {"cell": {"a": 7.377, "c": 19.993}, "sites": [["Na", "3a", 0, 0, 0], ["Na", "3a", 0, 0, 0.496], ["Ca", "3a", 0, 0, 0.691], ["Pb", "3a", 0, 0, 0.1941], ["Br", "9b", 0.0136, 0.7048, 0.5966], ["Br", "9b", 0.0201, 0.3498, 0.7611]], "relaxed_in": "r²SCAN+rVV10", "starting_structure": "a calculated one from the Alexandria database"}, "ground_state": {"method": "r²SCAN+rVV10", "program": "dft", "energy_above_hull_meV_per_atom": 23, "magnetic_order": "none"}, "notes_on_the_results": {"notes": ["Without the coupling, the conduction edge at the zone-boundary point k = (0, 0, 1.5) has three levels within 434 meV. With it, the second pair of levels there lies 1.23 eV higher than the first, and the third 1.52 eV higher. The closest fit to one threefold level has a split-off energy of 1.32 eV. That doesn't count as a value, since levels so far apart may be unrelated, and fit by chance.", "Without the coupling, the valence edge isn't a threefold level that lies clear of the other bands, so it gets no split-off energy.", "Spins at the valence edge: the band's two branches lie 68 meV apart. The edge is a valley away from the k-points at which time reversal makes them meet, so it has no linear coefficient. Of such points the band comes nearest to the edge at the zone-boundary point k = (0, 0, 1.5), 74 meV lower, near which its branches part by 2αk, with α of 0.11 eV Å across [0 0 1] and next to nothing along it.", "Spins at the conduction edge: the band's two branches lie 46 meV apart. The edge lies 0.129 Å⁻¹ from the zone-boundary point k = (0.5, 0, 0.5), where time reversal makes them meet, and 13 meV lower than the band there. Near that point they part by 2αk, with a linear coefficient α of 0.20 eV Å roughly along [1 3 0], 0.14 roughly along [3 1 −2], and next to nothing at right angles to both. The spins mix Rashba's pattern with a radial one. Their component along any one axis makes up at most 76% of their squared length, with each direction of k weighted by its splitting squared. The points that are equivalent to it, or nearly, have other axes, and over them all the share is 35%. Rashba's pattern makes up 35% of the spins' squared length, with the same weights."]}, "run_times": {"this_property": ["r²SCAN single point, 2 runs (10 atoms): 7 s (3×3×3 k-mesh) and 14 s (5×5×5 k-mesh) on 4 vCPUs (Intel Xeon).", "r²SCAN single point with band energies, 3 runs (10 atoms, 3×3×3 k-mesh): from 13 s (bands at 15 k-points) to 22 s (bands at 42 k-points) on 4 vCPUs (Intel Xeon), summing to 55 s.", "r²SCAN+SOC single point with band energies (10 atoms, 3×3×3 k-mesh, with a search for the band edges over many further k-points): 37 s on 16 vCPUs (Intel Xeon).", "Together these used 15 vCPU-minutes."]}}